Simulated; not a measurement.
{"what": "the Zn 2p and O 1s XPS lines at a defect", "defect": "Zn in place of Al", "place": "2.1 Å into the amorphous Al₂O₃ from interface 1, amorphous InGaZn₄O₇ under amorphous Al₂O₃", "stack": "amorphous Al₂O₃ on amorphous InGaZn₄O₇", "series": ["XPS lines: Zn on the Al site of amorphous Al₂O₃ in a stack of amorphous Al₂O₃ on amorphous InGaZn₄O₇, by its depth at interface 1, amorphous InGaZn₄O₇ under amorphous Al₂O₃"], "model": "The clean cell has 273 atoms and is 11.0 × 11.0 Å in the plane. It repeats 14 Å of amorphous InGaZn₄O₇ and 11 Å of amorphous Al₂O₃, with no vacuum. The periodic stack has 14 Å of amorphous InGaZn₄O₇ and 11 Å of amorphous Al₂O₃, with two abrupt interfaces and no hydrogen. Both glasses were melted and quenched together, with walls to keep their cations from mixing, on the learned potential NEP89, and then annealed on the learned potential PET-MAD, while a restraint kept the layers from polarising along the normal. This one was chosen from 10 that r²SCAN relaxed, by their energies, gaps, built-in fields and odd coordinations. r²SCAN aged it by keeping whichever of 490 local disturbances lowered it, and relaxed its atoms and its period at a fixed area. The disorder of so small a cell leaves a built-in field of about 0.6 V/nm in the amorphous Al₂O₃, in r²SCAN. It is one model of many possible local structures.", "method": "XPS binding energies by ΔSCF in VASP 6.6.1, with plane waves to 420 eV and PAW potentials, in the screened hybrid HSE06, the meta-GGA r²SCAN and the GGA PBEsol, each self-consistent. A binding energy is the total energy with one core electron taken from one atom, less the ground state's, with the atoms held. The valence electrons relax about the hole. The hole is spherical and has no spin, and the other core electrons are frozen, so there are no multiplets, spin–orbit splittings, satellites or widths. The structures were relaxed beforehand in our DFT code's HSE06. The runs have the one k-point (¼, ¼, ¼). The electron leaves the cell, and the hole's periodic images are removed by this study's own solution of Komsa and Pasquarello's model, with the layers' calculated optical permittivities. That leaves a lone hole at its nearest interface, with the thick layer on each side going on for ever, and with any layer of under 8.5 Å between them as it is. No layer has free carriers. The defect has the lowest form that a search found near its site, from starts that were built by rule or proposed by learned potentials. It's named as it was built, and its bonds show what it became. Only a few of the added and near atoms have a hole. Most near ones were picked for a bond to an added atom or for the largest change of their potential in our DFT code, so they aren't typical. Each charge has the spin that a search for lower electronic states found in our DFT code, and keeps it with the hole. Of the charges that stayed at the defect, those given are up to three that HSE06 has lowest as the Fermi level crosses the upper half of the gap of amorphous InGaZn₄O₇, with the one at its top, and the neutral one of a bare O vacancy. None under −4 was tried, and those over +4 only for some impurities and added protons. The defect's own images are removed by that model too, with static permittivities, and its cell is lined up with the clean stack at the far atoms. The PAW files are Al_GW, Ga_d, In_d, O and Zn. VASP's warning from BRMIX comes once, as a charged cell's run starts from neutral atoms' densities, and is harmless there. Where mixing didn't settle, a run went on by direct minimisation, and any error from FEXCP is that first try's.", "known_errors": "Against measurements, this study's HSE06 values (r²SCAN's at metals) were off on average by 0.32 eV (28.4%) in 55 shifts of atoms at interfaces or defects (with the right sign in 50 of the 51 of 0.3 eV or more), 0.33 eV (12.1%) in 16 shifts between layers (with the right sign in 16 of the 16 of 0.3 eV or more) and 0.42 eV (42% of a typical shift of 1 eV) in 38 lines counted from another element's or from a metal's Fermi level. Our marks are 25% with nine right signs in ten for each of the first two groups, and 0.5 eV for the third. By those, the first misses. Without GeO₂'s values, whose miss led us to change Ge's PAW file, the first group was 0.29 eV (26.6%) off, and the first misses. 49 more measured values have no calculated one. A measured peak's assignment to a bonding is itself often inferred, and some were measured on another shell, as Ga's and Ge's 3d. Of the shifts in the first two groups, O's 12 were 0.50 eV (32.1%) off. As a test of the frozen core, HSE06's shifts between gas molecules were set against all-electron ΔSCF in PySCF: Zn 2p was, on average over 2 shifts, 0.07 eV (5%) too small; O 1s was, on average over 15 shifts, 0.02 eV (1%) off. In r²SCAN, a cell of twice the area moved six shifts in three clean stacks by up to 0.04 eV (4% of a shift of 1 eV), and a 4 × 4 mesh of k-points by up to 0.01. A shift between two layers includes this model's interface dipole. Its error can only be judged from the band offsets, which have the functional's own error too. Over this study's defects the size checks average 0.02, 0.03 and 0.07 eV at charges 0, ±1 and ±2 (about 9, 3 and 6% of the initial-state changes), though far-reaching forms have none. At ±3 and ±4, where few have one, the correction for the defect's images averages 0.4 eV (25%). No higher charge has one, so those are the least sure. ", "conventions": "A shift is positive where the binding energy is higher, and counts from a layer's mean line in the clean stack: Zn 2p and O 1s from that of the amorphous InGaZn₄O₇ and O 1s from that of the amorphous Al₂O₃. A mean line is that of the layer's regular inner atoms, with their mean initial state and the mean screening of up to three of them. A shift's initial-state part is that of the core's Kohn–Sham level in the ground state, and its final-state part is the rest, which comes from how the hole is screened. Where both layers have an element, each atom's shift counts from the layer in which it lies. No shift between the two layers is given, since this model's interface dipole is probably far from a real stack's. Each binding energy is calculated as a difference from the same line in a gas, and put on an absolute scale by the measured Zn 2p₃/₂ at 1029.1 eV in Zn (as given in J. Chem. Phys., 68, 696, 1978) and O 1s at 539.9 eV in H₂O (as given in Huang, J. Chem. Theory Comput., 20, 7990, 2024). A shift uses no measured value. The valence edge of amorphous InGaZn₄O₇ is its bulk's, at the layer's middle in the clean stack, in each functional's own bands, and a crystal's includes spin–orbit coupling. Its distance from this cell's last filled level is our DFT code's, with r²SCAN's for PBEsol. A measurement from the Fermi level is higher by that level's height over the edge. An IAO charge is an atom's charge in our DFT code's intrinsic atomic orbitals, in HSE06, without the hole. Atoms keep their numbers in the clean stack. A depth counts from the plane that divides two layers, which an interface's own atoms can lie on either side of. Interface 1 is amorphous InGaZn₄O₇ under amorphous Al₂O₃. Interface 2 is amorphous InGaZn₄O₇ over amorphous Al₂O₃. Added atoms follow the last. A change is an atom's binding energy with the defect, less its own in the clean stack. Places in Å count from the defect's centre, with z across the layers. A size check is what a cell of twice the area, relaxed again, would add to a line's initial-state part, going by the potential at that atom in our DFT code's HSE06. The values don't include it.", "mean_lines_of_the_clean_stack": [{"line": "Zn 2p", "layer": "amorphous InGaZn₄O₇", "inner_atoms": 23, "of_which_a_hole_counts_in_the_mean": 3, "shift_eV": "the zero", "Zn 2p₃/₂ binding energy from the valence edge of amorphous InGaZn₄O₇, eV": {"HSE06": 1019.21, "r²SCAN": 1019.88, "PBEsol": 1019.96}, "standard_deviation_of_their_initial_state_shifts_in_PBEsol_eV": 0.23, "slope_of_the_layer's_initial_state_shifts_along_z_in_PBEsol_eV_per_nm": -0.35, "part of the line that is screening by the other layers, in the continuum model, eV": 0.03}, {"line": "O 1s", "layer": "amorphous InGaZn₄O₇", "inner_atoms": 42, "of_which_a_hole_counts_in_the_mean": 3, "shift_eV": "the zero", "O 1s binding energy from the valence edge of amorphous InGaZn₄O₇, eV": {"HSE06": 527.95, "r²SCAN": 528.76, "PBEsol": 529.07}, "standard_deviation_of_their_initial_state_shifts_in_PBEsol_eV": 0.35, "slope_of_the_layer's_initial_state_shifts_along_z_in_PBEsol_eV_per_nm": -0.35, "part of the line that is screening by the other layers, in the continuum model, eV": 0.03}, {"line": "O 1s", "layer": "amorphous Al₂O₃", "inner_atoms": 34, "of_which_a_hole_counts_in_the_mean": 3, "shift_eV": "the zero", "standard_deviation_of_their_initial_state_shifts_in_PBEsol_eV": 0.35, "slope_of_the_layer's_initial_state_shifts_along_z_in_PBEsol_eV_per_nm": 0.39, "part of the line that is screening by the other layers, in the continuum model, eV": -0.05}], "the_same_atoms_in_the_clean_stack": [{"atom": "O234", "place": "3.0 Å into the amorphous Al₂O₃ from interface 1", "bonds_angstrom": {"Al148": 1.78, "Al192": 1.796, "Al161": 1.823}, "bond_angles_degrees": [105, 121, 134], "iao_charge": -0.89, "O 1s shift, eV": {"HSE06": 1.0, "r²SCAN": 0.98, "PBEsol": 0.92}, "parts_of_PBEsol's_shift_eV": {"initial_state": 0.83, "final_state": 0.09}}, {"atom": "O261", "place": "2.5 Å into the amorphous Al₂O₃ from interface 1", "bonds_angstrom": {"Al192": 1.767, "Al164": 1.825, "Al186": 1.834}, "bond_angles_degrees": [111, 114, 135], "iao_charge": -0.9, "O 1s shift, eV": {"HSE06": 0.84, "r²SCAN": 0.82, "PBEsol": 0.74}, "parts_of_PBEsol's_shift_eV": {"initial_state": 0.77, "final_state": -0.03}}], "with_the_defect": [{"charge": "−1", "net_spin_moment_mu_B": 0, "Fermi levels at which our DFT code's HSE06 has it lowest of the charges that stayed at the defect, in eV over the valence edge of amorphous InGaZn₄O₇ where that layer comes nearest, in a gap of 2.47 eV": [0.0, 2.47], "place": "2.1 Å into the amorphous Al₂O₃ from interface 1", "new_bonds_angstrom": {"O101–Zn274": 1.93, "O234–Zn274": 1.93, "O261–Zn274": 1.92, "O269–Zn274": 2.11}, "atoms_with_a_hole": [{"atom": "Zn274", "which": "added", "place": "2.1 Å into the amorphous Al₂O₃ from interface 1", "bonds_angstrom": {"O261": 1.918, "O234": 1.929, "O101": 1.932, "O269": 2.111}, "iao_charge": 1.54, "Zn 2p shift, eV": {"HSE06": -0.32, "r²SCAN": -0.27, "PBEsol": -0.2}, "parts_of_PBEsol's_shift_eV": {"initial_state": -0.52, "final_state": 0.32}, "size_check_eV": -0.02}, {"atom": "O234", "which": "bonded to the added Zn", "place": "3.1 Å into the amorphous Al₂O₃ from interface 1", "bonds_angstrom": {"Al148": 1.737, "Al161": 1.765, "Zn274": 1.929}, "bond_angles_degrees": [102, 113, 144], "iao_charge": -1.0, "O 1s shift, eV": {"HSE06": -0.16, "r²SCAN": -0.16, "PBEsol": -0.13}, "parts_of_PBEsol's_shift_eV": {"initial_state": 0.0, "final_state": -0.13}, "change_eV": {"HSE06": -1.16, "r²SCAN": -1.14, "PBEsol": -1.05}, "parts_of_PBEsol's_change_eV": {"initial_state": -0.83, "final_state": -0.22}, "size_check_eV": -0.01}, {"atom": "O261", "which": "bonded to the added Zn", "place": "2.4 Å into the amorphous Al₂O₃ from interface 1", "bonds_angstrom": {"Al164": 1.795, "Al186": 1.797, "Zn274": 1.918}, "bond_angles_degrees": [109, 120, 127], "iao_charge": -1.02, "O 1s shift, eV": {"HSE06": -0.17, "r²SCAN": -0.18, "PBEsol": -0.17}, "parts_of_PBEsol's_shift_eV": {"initial_state": 0.17, "final_state": -0.34}, "change_eV": {"HSE06": -1.02, "r²SCAN": -1.0, "PBEsol": -0.91}, "parts_of_PBEsol's_change_eV": {"initial_state": -0.6, "final_state": -0.31}, "size_check_eV": 0.0}], "near_atoms_angstrom": {"Zn274": [0.0, 0.0, 0.0], "O261": [-1.3, -1.38, 0.24], "O234": [0.12, 1.68, 0.95], "O101": [1.8, -0.67, -0.21], "O269": [0.09, -0.14, -2.1], "O87": [-2.29, 1.27, -0.35], "Al148": [-1.49, 2.32, 0.76], "Al146": [1.84, -0.62, -2.1], "Al186": [-0.54, -2.97, -0.13], "Zn48": [-0.16, 1.76, -2.51], "Al161": [1.72, 2.0, 1.61], "Zn38": [-1.46, -1.39, -2.37], "O262": [2.18, 0.5, 2.39], "Al164": [-2.79, -1.31, 1.24], "O94": [1.03, 2.89, -1.41], "Al149": [3.24, -0.21, 1.13], "O257": [2.98, 1.75, 0.37]}, "PBEsol's initial-state changes of the near atoms' lines, with no hole, eV": {"O261 1s": -0.6, "O234 1s": -0.83, "O101 1s": -0.43, "O269 1s": -0.61, "O87 1s": -0.62, "Al148 2p": -0.64, "Al146 2p": -0.53, "Al186 2p": -0.3, "Zn48 2p": -0.38, "Al161 2p": -0.57, "Zn38 2p": -0.5, "O262 1s": -0.31, "Al164 2p": -0.46, "O94 1s": -0.36, "Al149 2p": -0.27, "O257 1s": -0.3}}], "agreement_of_the_functionals_on_the_changes": {"margin": 0.1, "all methods": {"on_each_atom's_sign": {"agree": 2, "disagree": 0}, "on_each_pair's_order": {"agree": 1, "disagree": 0}}, "r²SCAN against HSE06": {"on_each_atom's_sign": {"agree": 2, "disagree": 0}, "on_each_pair's_order": {"agree": 1, "disagree": 0}, "mean_difference": 0.02, "mean_absolute_difference_as_percent_of_the_mean_size": 1.8, "mean_absolute_difference_in_changes_between_atoms_as_percent_of_their_mean_size": 0.0}, "PBEsol against HSE06": {"on_each_atom's_sign": {"agree": 2, "disagree": 0}, "on_each_pair's_order": {"agree": 1, "disagree": 0}, "mean_difference": 0.11, "mean_absolute_difference_as_percent_of_the_mean_size": 10.1, "mean_absolute_difference_in_changes_between_atoms_as_percent_of_their_mean_size": 0.0}}, "median minutes for one hole on 32 CPUs, with each functional starting from the last one's orbitals": {"PBEsol": 6.6, "r²SCAN": 5.9, "HSE06": 56.4}, "run_times": ["single points of the ground state in VASP, in PBEsol, then r²SCAN, then HSE06, 2 runs (273 atoms): 5,150 to 5,428 s each on 32 vCPUs (AMD EPYC).", "single points with a core hole in VASP, in PBEsol, then r²SCAN, then HSE06, 14 runs (273 atoms): 2,845 to 10,407 s each on 32 vCPUs (AMD EPYC, Intel Xeon)."]}